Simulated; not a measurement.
{"formula": "RbCeNiS3", "space_group": "Cmcm", "property": "electric field gradients and quadrupole couplings", "method": {"name": "r²SCAN+rVV10", "program": "our DFT code", "known_error": "In our tests on 74 crystals, none a known magnet or with a U, 83 quadrupole couplings lay typically 10% from the measured ones, but small ones can be far off, and in four salts with nearly degenerate d orbitals Fe's Mössbauer splittings were mostly 1.6 to 3 times too large."}, "notes": ["The gradients are for atoms at rest. Vzz is the tensor's principal value of largest size. A coupling is the size of eQVzz/h, for the isotope's tabulated quadrupole moment Q (Stone, IAEA, INDC(NDS)-0833, 2021). A site's number counts its element's sites in the structure's order.", "Spin–orbit coupling is left out, which can move the gradients at and beside Ce. In our tests it moved some heavy elements' by next to nothing, and Bi's in Bi₂Se₃ by over half.", "The gradient at Ni is less sure than the known error says. In our repeats of gradients over 0.3 × 10²¹ V/m² that passed our other checks, our DFT code's and VASP's sizes differed by over a quarter at 17 of 48 sites of Ni and 12 of 44 of Ir, against 4% of all others.", "The gradients are those of the magnetic state, whose order, uneven filling of the orbitals or slight distortion can give a site a gradient or an asymmetry that the structure's symmetry forbids. Where it makes a site's atoms differ, the largest is given. An NQR line leaves out the hyperfine field of that order, which would split it.", "The remaining notes are on the crystal's structure and ground state.", "r²SCAN leaves the 4f electron of trivalent Ce at the Fermi level, which can make an insulator a metal. A partly filled 4f shell has several states in r²SCAN, and a calculation can end in one that is up to 0.1 eV per atom above the lowest.", "r²SCAN's large moments can open a gap in a chalcogenide or pnictide of Fe, Co or Ni that is really a metal, as FeSe is, though a real gap may also be over twice as wide.", "r²SCAN+rVV10 can choose the wrong magnetic order, or give one to a crystal that really has none."], "caution": "Some of these results are doubtful; see the notes after them.", "values": {"sites": {"Rb": {"Vzz_1e21_V_per_m2": 1.89, "asymmetry": 0.79, "Vzz_axis": "along a", "isotope": "87Rb", "quadrupole_coupling_size_MHz": 6.11, "highest_NQR_line_MHz": 3.36}, "Ce": {"Vzz_1e21_V_per_m2": null}, "Ni": {"Vzz_1e21_V_per_m2": -14.4, "asymmetry": 0.83, "isotope": "61Ni", "quadrupole_coupling_size_MHz": 56.2, "highest_NQR_line_MHz": 31.2}, "S1": {"Vzz_1e21_V_per_m2": -5.21, "asymmetry": 0.6, "isotope": "33S", "quadrupole_coupling_size_MHz": 8.74, "highest_NQR_line_MHz": 4.62}, "S2": {"Vzz_1e21_V_per_m2": 5.29, "asymmetry": 0.2, "isotope": "33S", "quadrupole_coupling_size_MHz": 8.88, "highest_NQR_line_MHz": 4.47}}}, "structure": {"cell": {"a": 4.025, "b": 13.964, "c": 10.541}, "sites": [["Rb", "4c", 0, 0.2612, 0.25], ["Ce", "4a", 0, 0, 0], ["Ni", "4c", 0, 0.536, 0.25], ["S", "4c", 0, 0.9528, 0.25], ["S", "8f", 0, 0.3774, 0.5673]], "relaxed_in": "r²SCAN+rVV10", "starting_structure": "a calculated one from the Alexandria database"}, "ground_state": {"method": "r²SCAN+rVV10", "program": "our DFT code", "energy_above_hull_meV_per_atom": 28, "magnetic_order": "antiferromagnetic", "kind_of_order_is_decided_in_this_method": false}, "notes_on_the_results": {"notes": ["In 10²¹ V/m², Vzz comes out as +9.8 (asymmetry 0.40) at Ce. That isn't given as a value, since the f shell may be partly filled, and this calculation can't be relied on for which of its orbitals are filled.", "Where the asymmetry is near 1, Vzz's sign and axis say little.", "The remaining notes are on the crystal's structure and ground state.", "The magnetic order is undecided, since the lowest states are too close to rank with confidence.", "The gap depends on the order: in r²SCAN+rVV10 and on the same k-points, another state, with a net moment of 1.0 μB per formula unit, has a gap that is 0.28 eV narrower.", "Its Ce comes out tetravalent, with no moment, which is doubtful in a compound without N, O, F or Cl: in our tests Ce was trivalent in all 30 such compounds that had a gap and a measured structure, though most of their formulas ask for that. So the real crystal, if it exists, may have moments on Ce, and then a narrower gap or none, whatever the method's usual error."]}, "run_times": {"this_property": ["Our DFT code, r²SCAN+rVV10 single point with electric field gradients (24 atoms, 72 k-points, spin-polarised): 2.2 min on 16 vCPUs (Intel Xeon)."]}}